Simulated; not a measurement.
{"formula": "Y4GaAl12", "space_group": "Im-3m", "property": "relaxed structure and formation energy", "method": {"name": "r²SCAN", "program": "dft", "known_error": "On alloys and other crystals with few anions or none in our tests, it missed measured formation enthalpies by 0.05 eV per atom and volumes by 1.5% on average. Its competing phases and elements may have used any of our builds. Put on one zero, their energies agreed within 0.13 meV per atom in nine of ten, but about one magnetic run in fifty ended in another state."}, "notes": ["A learned potential took the relaxation's first steps, and DFT finished it. No distortion of lower symmetry was looked for, except any that an order of spins or orbitals brings, so the crystal may be unstable against one.", "The hull is built from a list of measured and predicted phases of these elements, in the same method. Most of those were relaxed by a learned potential and then loosely by DFT, which in a few left the potential's cell as it was.", "In our tests the cohesive energies of 22 transition metals missed by 0.4 eV per atom on average, and a compound carries its elements' errors in proportion.", "The states at the Fermi level are averaged over about 0.1 eV.", "A label such as Al1 counts that element's sites, in the structure's order.", "The formation energy is relative to hcp Y (ferromagnetic in r²SCAN, unlike the real metal; the moments lower that metal by about 40 meV per Y atom), α-Ga and fcc Al.", "Our list of phases has no other structure of this formula, so none was compared."], "structure": {"cell": {"a": 8.713}, "sites": [["Y", "8c", 0.25, 0.25, 0.25], ["Ga", "2a", 0, 0, 0], ["Al", "12d", 0.25, 0, 0.5], ["Al", "12e", 0.3125, 0, 0]], "relaxed_in": "r²SCAN", "before_relaxation": {"source": "a calculated one from the Alexandria database", "space_group": "Im-3m", "cell": {"a": 8.752}, "sites": [["Y", "8c", 0.25, 0.25, 0.25], ["Ga", "2a", 0, 0, 0], ["Al", "12d", 0.25, 0, 0.5], ["Al", "12e", 0.308, 0, 0]]}}, "values": {"formation_energy_eV_per_atom": -0.378, "energy_above_hull_meV_per_atom": 75, "cohesive_energy_eV_per_atom": 4.05, "band_gap_eV": 0.0, "states_at_fermi_level_per_eV_per_atom": 0.38, "unenhanced_sommerfeld_coefficient_mJ_per_K2_per_mol_of_atoms": 0.89, "density_g_per_cm3": 3.76, "volume_Å3_per_atom": 19.46, "magnetic_order": "none", "dimensions_of_bonding": 3, "is_polar": false, "nearest_neighbours_Å": {"Al–Al": 2.72, "Ga–Al": 2.72, "Y–Al": 3.08}, "neighbours": {"Y": "12 Al (6 at 3.08 and 6 at 3.13 Å) [distorted cuboctahedron]", "Ga": "6 Al at 2.72 Å [octahedron]", "Al1": "8 Al (4 at 2.72 and 4 at 3.08 Å) and 4 Y at 3.08 Å [cuboctahedron]", "Al2": "4 Al at 2.72 Å, 1 Ga at 2.72 Å and 4 Y at 3.13 Å"}, "shortest_distances_of_other_pairs_Å": {"Y–Ga": 3.77}, "lowest_mixture_of_other_formulas": [{"formula": "YAl3", "space_group": "P6_3/mmc", "share_of_atoms": 0.824, "formation_energy_eV_per_atom": -0.468, "structure_is_from": "the Materials Project"}, {"formula": "YGa2", "space_group": "P6/mmm", "share_of_atoms": 0.088, "formation_energy_eV_per_atom": -0.773, "structure_is_from": "the Materials Project"}, {"formula": "Al", "share_of_atoms": 0.088}], "energy_above_that_mixture_meV_per_atom": 75}, "notes_on_the_results": {"notes": ["No lower state came from starting with parallel or opposed spins."]}, "run_times": {"relaxation_and_ground_state": ["The learned potential PET-MAD, first guess at the structure, which DFT may not use (17 atoms): 15 s on 4 vCPUs (AMD EPYC).", "r²SCAN single point, 6 runs (17 atoms): from 5 s (5×5×5 k-mesh, light settings) to 13 s (5×5×5 k-mesh, spin-polarised, light settings) on 4 vCPUs (AMD EPYC), summing to 56 s.", "r²SCAN single point, 3 runs (spin-polarised, light settings): from 8 s (17 atoms, 5×5×5 k-mesh) to 9 s (34 atoms, 54 k-points) on 16 vCPUs (AMD EPYC), summing to 25 s.", "r²SCAN relaxation (17 atoms, 5×5×5 k-mesh, 4 steps): 6 s on 16 vCPUs (Intel Xeon).", "r²SCAN single point with band energies (17 atoms, 6×6×6 k-mesh, bands at 47 k-points): 7 s on 16 vCPUs (AMD EPYC).", "Together these used 15 vCPU-minutes."]}}